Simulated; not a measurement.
{"formula": "HfTa4Nb3", "space_group": "P4/mmm", "property": "relaxed structure and formation energy", "method": {"name": "r²SCAN", "program": "dft", "known_error": "On alloys and other crystals with few anions or none in our tests, it missed measured formation enthalpies by 0.05 eV per atom and volumes by 1.5% on average. Its competing phases and elements may have used any of our builds. Put on one zero, their energies agreed within 0.13 meV per atom in nine of ten, but about one magnetic run in fifty ended in another state."}, "notes": ["A learned potential took the relaxation's first steps, and DFT finished it. No distortion of lower symmetry was looked for, except any that an order of spins or orbitals brings, so the crystal may be unstable against one.", "The values with spin–orbit coupling rest on a further run, with no atom moved. All the others leave it out.", "The hull is built from a list of measured and predicted phases of these elements, in the same method. Most of those were relaxed by a learned potential and then loosely by DFT, which in a few left the potential's cell as it was.", "In our tests the cohesive energies of 22 transition metals missed by 0.4 eV per atom on average, and a compound carries its elements' errors in proportion.", "The states at the Fermi level are averaged over about 0.1 eV.", "A label such as Nb1 counts that element's sites, in the structure's order.", "The formation energy is relative to hcp Hf, bcc Ta and bcc Nb.", "Our list of phases has no other structure of this formula, so none was compared."], "values": {"formation_energy_eV_per_atom": 0.056, "energy_above_hull_meV_per_atom": 61, "cohesive_energy_eV_per_atom": 7.13, "band_gap_eV": 0.0, "states_at_fermi_level_per_eV_per_atom": 1.38, "unenhanced_sommerfeld_coefficient_mJ_per_K2_per_mol_of_atoms": 3.26, "density_g_per_cm3": 13.23, "volume_Å3_per_atom": 18.53, "magnetic_order": "none", "formation_energy_with_spin_orbit_eV_per_atom": 0.051, "band_gap_with_spin_orbit_eV": 0.0, "states_at_fermi_level_with_spin_orbit_per_eV_per_atom": 1.36, "dimensions_of_bonding": 3, "is_polar": false, "nearest_neighbours_Å": {"Ta–Nb": 2.84, "Hf–Ta": 2.93}, "neighbours": {"Hf": "8 Ta at 2.93 Å and 6 Nb (4 at 3.32 and 2 at 3.36 Å)", "Ta": "6 Nb (4 at 2.84 and 2 at 2.93 Å), 2 Hf at 2.93 Å and 6 Ta (1 at 3.21, 4 at 3.32 and 1 at 3.52 Å)", "Nb1": "8 Ta at 2.84 Å, 4 Nb at 3.32 Å and 2 Hf at 3.36 Å", "Nb2": "8 Ta at 2.93 Å, 4 Hf at 3.32 Å and 2 Nb at 3.36 Å", "Nb3": "8 Ta at 2.84 Å and 6 Nb (4 at 3.32 and 2 at 3.36 Å)"}, "lowest_mixture_of_other_formulas": [{"formula": "Ta2Nb3", "space_group": "C2/m", "share_of_atoms": 0.625, "formation_energy_eV_per_atom": -0.005, "structure_is_by_analogy": true}, {"formula": "Ta", "space_group": "P-42_1m", "share_of_atoms": 0.25, "formation_energy_eV_per_atom": -0.01, "lies_below_the_elements_reference": true, "structure_is_from": "the Materials Project"}, {"formula": "Hf", "share_of_atoms": 0.125}], "energy_above_that_mixture_meV_per_atom": 61}, "structure": {"cell": {"a": 4.693, "c": 6.729}, "sites": [["Hf", "1a", 0, 0, 0], ["Ta", "4i", 0, 0.5, 0.2616], ["Nb", "1b", 0, 0, 0.5], ["Nb", "1c", 0.5, 0.5, 0], ["Nb", "1d", 0.5, 0.5, 0.5]], "relaxed_in": "r²SCAN", "before_relaxation": {"source": "a calculated one from the Alexandria database", "space_group": "P4/mmm", "cell": {"a": 4.707, "c": 6.747}, "sites": [["Hf", "1a", 0, 0, 0], ["Ta", "4i", 0, 0.5, 0.2607], ["Nb", "1b", 0, 0, 0.5], ["Nb", "1c", 0.5, 0.5, 0], ["Nb", "1d", 0.5, 0.5, 0.5]]}}, "notes_on_the_results": {"notes": ["No lower state came from starting with parallel or opposed spins."]}, "run_times": {"relaxation_and_ground_state": ["The learned potential PET-MAD, first guess at the structure, which DFT may not use (8 atoms): 14 s on 4 vCPUs (AMD EPYC).", "r²SCAN single point, 14 runs (8 atoms): from 9 s (216 k-points, light settings) to 21 s (216 k-points, spin-polarised, light settings) on 4 vCPUs (AMD EPYC), summing to 3.2 min.", "r²SCAN relaxation (8 atoms, 256 k-points, 5 steps): 16 s on 4 vCPUs (AMD EPYC).", "r²SCAN single point with band energies (8 atoms, 294 k-points, bands at 157 k-points): 17 s on 4 vCPUs (AMD EPYC).", "r²SCAN single point with density of states (8 atoms, 108 k-points, 864-point k-mesh for the density of states): 14 s on 4 vCPUs (AMD EPYC).", "r²SCAN+SOC single point with density of states (8 atoms, 108 k-points, 864-point k-mesh for the density of states): 15 s on 16 vCPUs (AMD EPYC).", "Together these used 21 vCPU-minutes."]}}